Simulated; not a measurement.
{"formula": "Ru2ZrSn", "space_group": "Fm-3m", "property": "lattice thermal conductivity", "of": {"temperature_K": 300}, "method": {"name": "the phonons' Boltzmann equation with three-phonon, four-phonon and isotope scattering but none by electrons, and wave-like tunnelling between branches, on forces from r²SCAN", "program": "The DFT code, phono3py 4.13 and FourPhonon 1.3, with our own scripts for the force constants", "known_error": "In our test of r²SCAN near 300 K on 44 crystals that are bonded in three dimensions, it lay typically 13% above single crystals' measured values and 50% above polycrystals', and one in ten was off by a factor of 2. None of those was a metal or a magnet, or held hydrogen."}, "notes": ["The conductivity is a mean over directions, for the perfect lattice as it is at 0 K, whether or not that survives to this temperature.", "The force constants were fitted to the forces in 72 randomly displaced supercells, without the long-range forces of Born charges, which need a gap.", "In r²SCAN the crystal has no gap, or one of under 0.1 eV. Heat that electrons carry, which is most of a good metal's, is left out, and so is their scattering of phonons. In our test, InAs, InSb and black phosphorus, whose calculated gaps are under 0.1 eV, came within 13% of their measured conductivities. Cu, TiC and θ-TaN came within 15% of the lattice's part in published calculations that have that scattering, but W was 4 times as high. Al was about 2 to 3.5 times as high as published even without it. TiN, HfN, TaC and NbC, which were checked for their high values, were 4 to 9 times as high as published lattice parts.", "The strongest bonds set the cubic forces' share, which says little of a loosely held atom.", "The carriers' medians are weighted by the heat that each mode carries, and that of the free path needn't be the product of the other two. These medians follow whichever modes still carry the heat, so more scattering can raise them.", "Branches are counted from the lowest at each wavevector.", "The phonons' mesh has 3,375 wavevectors, and a listed mode's share of the heat is that of all its equivalent wavevectors together. The modes nearest Γ also stand for the longer waves that the mesh misses, so their shares, and those of the lowest frequencies, depend on the mesh.", "Tunnelling between branches is in the conductivity, and is left out of the shares of the heat and of the medians.", "The grains' walls are taken to scatter every phonon.", "The crystal is taken as perfectly ordered, and any mixing of its elements on one kind of site, as in a solid solution, would usually lower the conductivity, and greatly if their masses differ widely.", "The heat capacity and the diffusivity too are the vibrations' alone.", "The supercells' electrons are smeared by 0.2 eV, which weakens any anomaly that comes from the Fermi surface.", "Wavevectors q are in the reciprocal axes of the conventional cell.", "The values leave out spin–orbit coupling."], "caution": "The crystal's structure or ground state is in some doubt; see the notes after the results.", "structure": {"cell": {"a": 6.434}, "sites": [["Ru", "8c", 0.25, 0.25, 0.25], ["Zr", "4a", 0, 0, 0], ["Sn", "4b", 0.5, 0.5, 0.5]], "relaxed_in": "r²SCAN", "starting_structure": "a calculated one from the Open Quantum Materials Database"}, "values": {"conductivity_W_per_m_K": 27, "isotopically_pure_conductivity_W_per_m_K": 37, "conductivity_in_100_nm_grains_W_per_m_K": 18, "frequency_below_which_heat_is_carried_in_100_nm_grains_cm-1": {"50%": 138, "90%": 197}, "percent_of_heat_by_the_lowest_three_branches_in_100_nm_grains": 54, "lattice_thermal_diffusivity_mm2_per_s": 12, "isochoric_heat_capacity_MJ_per_m3_K": 2.34, "heat_carriers": {"median_free_path_nm": 37, "median_speed_km_per_s": 2.3, "median_lifetime_ps": 16, "percent_of_heat_capacity_that_carries_half_the_heat": 8.5}, "frequency_below_which_heat_is_carried_cm-1": {"50%": 122, "90%": 190}, "percent_of_heat_by_frequency_cm-1": {"0 to 25": 4, "25 to 50": 8, "50 to 75": 9, "75 to 100": 12, "100 to 125": 19, "125 to 150": 13, "150 to 175": 17, "175 to 200": 11, "200 to 225": 4, "over 225": 3}, "percent_of_heat_by_branch": {"1": 19, "2": 18, "3": 25, "4": 12, "5": 6, "6": 5, "7 to 12": 16}, "modes_that_carry_the_most_heat": [{"branch": 3, "at": "q = (1/15, 1/15, 1/15)", "equivalent_wavevectors": 8, "frequency_cm-1": 35, "speed_km_per_s": 5.8, "lifetime_ps": 65, "percent_of_heat": 2.1}, {"branch": 3, "at": "q = (1/5, 1/15, 1/15)", "equivalent_wavevectors": 24, "frequency_cm-1": 66, "speed_km_per_s": 5.5, "lifetime_ps": 29, "percent_of_heat": 1.9}, {"branch": 3, "at": "q = (1/3, 1/5, 1/15)", "equivalent_wavevectors": 48, "frequency_cm-1": 112, "speed_km_per_s": 4.8, "lifetime_ps": 21, "percent_of_heat": 1.8}, {"branch": 3, "at": "q = (2/15, 0, 0)", "equivalent_wavevectors": 6, "frequency_cm-1": 40, "speed_km_per_s": 5.7, "lifetime_ps": 78, "percent_of_heat": 1.8}, {"branch": 1, "at": "q = (1/15, 1/15, 1/15)", "equivalent_wavevectors": 8, "frequency_cm-1": 20, "speed_km_per_s": 3.2, "lifetime_ps": 130, "percent_of_heat": 1.4}, {"branch": 2, "at": "q = (1/15, 1/15, 1/15)", "equivalent_wavevectors": 8, "frequency_cm-1": 20, "speed_km_per_s": 3.2, "lifetime_ps": 130, "percent_of_heat": 1.4}, {"branch": 3, "at": "q = (2/15, 2/15, 0)", "equivalent_wavevectors": 12, "frequency_cm-1": 57, "speed_km_per_s": 5.6, "lifetime_ps": 32, "percent_of_heat": 1.2}, {"branch": 3, "at": "q = (4/15, 2/15, 0)", "equivalent_wavevectors": 24, "frequency_cm-1": 87, "speed_km_per_s": 5.2, "lifetime_ps": 19, "percent_of_heat": 1.0}], "heat_capacity_weighted_anharmonic_linewidth_percent_of_frequency": 0.22, "cubic_forces_at_classical_thermal_displacements_percent_of_harmonic": 11, "four_phonon_percent_of_heat_carrying_phonons_scattering": 9, "tunnelling_percent_of_conductivity": 1}, "ground_state": {"method": "r²SCAN", "program": "dft", "energy_above_hull_meV_per_atom": 0, "magnetic_order": "none"}, "notes_on_the_results": {"notes": ["The conductivity would be 11% higher without four-phonon scattering, and 3% lower in the relaxation-time approximation.", "Our own correction for the longest sound waves, which phono3py's mesh samples poorly, gives 4% of the conductivity.", "By the fitted force constants, the lowest optical mode at Γ is 186 cm⁻¹, with 71% of its kinetic energy on Sn and 23% on Ru; and the lowest mode of the waves that double the cell, at L, is 127 cm⁻¹, moving the atoms mostly across the wavevector, with 65% of its kinetic energy on Sn and 35% on Ru. A mode can be low because its atoms are heavy, so these shares needn't show which atom is held most loosely.", "A separate calculation of its harmonic spectrum, by frozen waves, found no imaginary mode at its own wavevectors.", "The remaining notes are on the crystal's structure and ground state.", "The ground state's bands, in r²SCAN, touch or overlap only slightly, and that functional can close a real gap.", "Spin–orbit coupling takes the ground state's density of states at the Fermi level from 0.02 to 0.07 per eV per atom."]}, "run_times": {"this_property": ["Drawing of randomly displaced supercells: 1 s on 4 vCPUs (AMD EPYC).", "r²SCAN single point, 70 runs: from 10 s (20 atoms, 48 k-points) to 47 s (32 atoms, 90 k-points) on 16 vCPUs, summing to 24 min.", "r²SCAN single point, 6 runs (16 atoms): from 25 s (4×4×4 k-mesh) to 30 s (72 k-points) on 4 vCPUs (AMD EPYC), summing to 2.7 min.", "phono3py and FourPhonon, phonon Boltzmann transport with three-phonon scattering and randomly sampled four-phonon processes, after a fit of force constants to given forces (4 atoms, 3,375 three-phonon q-points): 98 s on 16 vCPUs (AMD EPYC).", "Together these used 7.0 vCPU-hours."]}}